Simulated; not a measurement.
{"formula": "SrLa2ZrO6", "space_group": "R3", "property": "Bader charges", "method": {"name": "r²SCAN, with Bader's analysis of the density", "program": "our DFT code", "known_error": "In our tests on over 100 crystals, our DFT code's and VASP's mean charges of an element differed by 0.01 e in the median, and by about 0.3 e at most, in perchlorates, where our DFT code's match a calculation with all the electrons."}, "notes": ["A Bader charge is not an oxidation state: in a salt it's usually smaller, and in an alloy it also counts how the atoms share the space.", "Our own script averages the atoms' charges, and gives any maximum of the density on a bond between two like atoms of a non-metal or metalloid to those atoms.", "The remaining notes are on the crystal's structure and ground state.", "The gap in r²SCAN is typically 20 to 30% too narrow, by our tests."], "structure": {"cell": {"a": 6.034, "c": 15.243}, "sites": [["Sr", "3a", 0, 0, 0], ["La", "3a", 0, 0, 0.2278], ["La", "3a", 0, 0, 0.7289], ["Zr", "3a", 0, 0, 0.5096], ["O", "9b", 0.0511, 0.3382, 0.1136], ["O", "9b", 0.0652, 0.6646, 0.271]], "relaxed_in": "r²SCAN", "starting_structure": "a calculated one from the Alexandria database"}, "values": {"mean_charges_e": {"Sr": 1.58, "La": 2.12, "Zr": 2.62, "O": -1.41}, "mean_basin_volumes_Å3": {"Sr": 16.6, "La": 19.7, "Zr": 10.5, "O": 15.6}}, "ground_state": {"method": "r²SCAN", "program": "our DFT code", "energy_above_hull_meV_per_atom": 67, "magnetic_order": "none"}, "run_times": {"this_property": ["Our DFT code, r²SCAN single point with Bader charges (10 atoms, 6×6×6 k-mesh): 21 s on 4 vCPUs (AMD EPYC)."]}}